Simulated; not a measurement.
{"formula": "YbIr2Si2", "space_group": "I4/mmm", "property": "relaxed structure and formation energy", "method": {"name": "r²SCAN", "program": "dft", "known_error": "On alloys and other crystals with few anions or none in our tests, it missed measured formation enthalpies by 0.05 eV per atom and volumes by 1.5% on average. Its competing phases and elements may have used any of our builds. Put on one zero, their energies agreed within 0.13 meV per atom in nine of ten, but about one magnetic run in fifty ended in another state."}, "notes": ["A learned potential took the relaxation's first steps, and DFT finished it. No distortion of lower symmetry was looked for, except any that an order of spins or orbitals brings, so the crystal may be unstable against one.", "The values with spin–orbit coupling rest on a further run, with no atom moved and the spins started along c. All the others leave it out.", "The hull is built from a list of measured and predicted phases of these elements, in the same method. Most of those were relaxed by a learned potential and then loosely by DFT, which in a few left the potential's cell as it was.", "In our tests the cohesive energies of 22 transition metals missed by 0.4 eV per atom on average, and a compound carries its elements' errors in proportion.", "The states at the Fermi level are averaged over about 0.1 eV.", "The formation energy is relative to fcc Yb, fcc Ir and diamond Si.", "r²SCAN binds trivalent Yb too weakly, by about 0.6 eV for each Yb atom beyond its usual error, and divalent YbCl₂ by 0.4, in our tests against measurement. It also puts Yb's filled 4f levels too high, which narrows the gap of a compound of divalent Yb or closes it."], "caution": "Some of these results are doubtful; see the notes after them.", "structure": {"cell": {"a": 4.064, "c": 9.895}, "sites": [["Yb", "2a", 0, 0, 0], ["Ir", "4d", 0, 0.5, 0.25], ["Si", "4e", 0, 0, 0.3767]], "relaxed_in": "r²SCAN", "before_relaxation": {"source": "a calculated one from the Open Quantum Materials Database", "space_group": "I4/mmm", "cell": {"a": 4.108, "c": 9.936}, "sites": [["Yb", "2a", 0, 0, 0], ["Ir", "4d", 0, 0.5, 0.25], ["Si", "4e", 0, 0, 0.3757]]}}, "values": {"formation_energy_eV_per_atom": -1.107, "energy_above_hull_meV_per_atom": 0, "cohesive_energy_eV_per_atom": 6.23, "band_gap_eV": 0.0, "states_at_fermi_level_per_eV_per_atom": 0.62, "unenhanced_sommerfeld_coefficient_mJ_per_K2_per_mol_of_atoms": 1.45, "density_g_per_cm3": 12.47, "volume_Å3_per_atom": 16.34, "magnetic_order": "ferromagnetic", "kind_of_order_is_decided_in_this_method": false, "net_moment_μB_per_formula_unit": 0.25, "formation_energy_with_spin_orbit_eV_per_atom": -1.098, "band_gap_with_spin_orbit_eV": 0.0, "states_at_fermi_level_with_spin_orbit_per_eV_per_atom": 1.07, "dimensions_of_bonding": 3, "is_polar": false, "nearest_neighbours_Å": {"Ir–Si": 2.39, "Yb–Si": 3.12}, "neighbours": {"Yb": "8 Si at 3.12 Å and 8 Ir at 3.20 Å [2 more Si at 3.73 Å]", "Ir": "4 Si at 2.39 Å, 4 Ir at 2.87 Å and 4 Yb at 3.20 Å", "Si": "4 Ir at 2.39 Å, 1 Si at 2.44 Å and 4 Yb at 3.12 Å [1 more Yb at 3.73 Å]"}, "lowest_mixture_of_other_formulas": [{"formula": "YbIr3Si2", "space_group": "Imma", "share_of_atoms": 0.436, "formation_energy_eV_per_atom": -0.955, "structure_is_by_analogy": true}, {"formula": "Yb2Ir3Si5", "space_group": "Ibam", "share_of_atoms": 0.364, "formation_energy_eV_per_atom": -0.949, "structure_is_by_analogy": true}, {"formula": "Yb3Ir4Si4", "space_group": "I-43m", "share_of_atoms": 0.2, "formation_energy_eV_per_atom": -1.017, "structure_is_by_analogy": true}], "energy_above_that_mixture_meV_per_atom": -142}, "notes_on_the_results": {"notes": ["Learned potentials relaxed some other structures of this formula and put them higher, and DFT didn't calculate them, so one may still be lower. The nearest is in space group P4/nmm, and is estimated to lie about 35 meV per atom higher.", "The relaxed crystal is itself among the listed phases, one built by analogy with a form of ErIr₂Si₂.", "The magnetic order is undecided, since the lowest states are too close to rank with confidence. DFT often gives a metal weak moments that the real one lacks, so this one's may not be real.", "Spin–orbit coupling's change in the states at the Fermi level is so large that it may come from a sharp peak in the density of states, and is then unreliable.", "Spin–orbit coupling takes its largest spin moment from 0.26 to 0.16 μB."]}, "run_times": {"relaxation_and_ground_state": ["The learned potential PET-MAD, first guess at the structure, which DFT may not use (5 atoms): 12 s on 4 vCPUs (AMD EPYC).", "r²SCAN single point, 8 runs: from 10 s (5 atoms, 512 k-points, light settings) to 29 s (5 atoms, 1,152 k-points, spin-polarised) on 4 vCPUs (Intel Xeon), summing to 2.4 min.", "r²SCAN single point, 2 runs (10 atoms, spin-polarised): 13 s (256 k-points, light settings) and 15 s (576 k-points) on 16 vCPUs (Intel Xeon).", "r²SCAN relaxation (5 atoms, 512 k-points, spin-polarised, 6 steps): 24 s on 4 vCPUs (Intel Xeon).", "r²SCAN single point with band energies (5 atoms, 1,152 k-points, bands at 284 k-points, spin-polarised): 15 s on 16 vCPUs (Intel Xeon).", "r²SCAN single point with density of states (5 atoms, 243 k-points, 1,944-point k-mesh for the density of states, spin-polarised): 26 s on 4 vCPUs (Intel Xeon).", "r²SCAN+SOC single point with density of states (5 atoms, 243 k-points, 1,944-point k-mesh for the density of states): 35 s on 16 vCPUs (Intel Xeon).", "Together these used 34 vCPU-minutes."]}}